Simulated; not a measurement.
{"formula": "Li3Pb2US6", "space_group": "C2/m", "property": "magnetic ordering temperature, exchange couplings and magnons", "method": {"name": "r²SCAN fit to collinear orders' energies, with a classical Monte Carlo", "program": "The DFT code and UppASD 6.0.2", "known_error": "Our tests had too few crystals with such spins to give its error."}, "notes": ["The couplings are from the energies of collinear orders, with the relaxed crystal held. 10 runs were made, in cells of up to 24 atoms. The k-meshes have 18 to 24 points.", "The Curie–Weiss temperature is much rougher than an ordering temperature, and can have the wrong sign where couplings compete.", "With the same couplings, quantum spins S would have mean-field and Curie–Weiss temperatures (S + 1)/S times as large as these classical ones.", "The remaining notes are on the crystal's structure and ground state.", "A partly filled 5f shell has several states in r²SCAN, and a calculation can end in one that is up to 0.1 eV per atom above the lowest, with another gap and another ranking of the magnetic orders.", "The ground state's moments on uranium are the spins alone, without the orbital moments that spin–orbit coupling brings. The real moments on uranium, and their order, may be quite different, or they may vanish.", "r²SCAN puts the filled 5f levels of uranium too high and the empty ones too low, so the real gap may be much wider than r²SCAN's.", "With spin–orbit coupling a gap in r²SCAN is usually too narrow, so it needn't be nearer the real one than the gap without.", "r²SCAN can choose the wrong magnetic order, or give one to a crystal that really has none."], "structure": {"cell": {"a": 6.978, "b": 12.564, "c": 6.533, "beta": 109.21}, "sites": [["Li", "2a", 0, 0, 0], ["Li", "4g", 0, 0.369, 0], ["Pb", "4h", 0, 0.1728, 0.5], ["U", "2d", 0, 0.5, 0.5], ["S", "4i", 0.2645, 0, 0.7426], ["S", "8j", 0.2257, 0.353, 0.7563]], "relaxed_in": "r²SCAN", "starting_structure": "a calculated one from the Alexandria database"}, "values": {"neel_temperature_K": null}, "ground_state": {"method": "r²SCAN", "program": "dft", "energy_above_hull_meV_per_atom": 12, "magnetic_order": "antiferromagnetic"}, "notes_on_the_results": {"notes": ["Because of the f moments of U, none of the figures below is given as a value.", "They are fitted to E = −Σ J e·e over pairs of unit vectors, so a positive J favours parallel spins. There are 5 couplings, out to 8.9 Å, which take in those of longer bonds. They have as many terms as there are energies, so nothing tests the fit. The spins are U 1.0 μB, by the orders' net moments. Spin–orbit coupling is left out, and the functional describes the f moments of U badly, so what follows may be far from the truth.", "The chief couplings in meV, each with the first atom's number of such neighbours and how their spins lie: U–U −0.12 (2 at 6.53 Å, opposed), +0.06 (2 at 6.98 Å, parallel), +0.01 (4 at 7.19 Å, parallel), −0.30 (2 at 7.83 Å, opposed), −0.09 (4 at 8.91 Å, opposed).", "All of one atom's couplings add up to: U +1.36 meV. In such a sum each counts as positive where it favours this order. In the model, parallel spins lie 1.2 meV per spin above this order, with the structure held.", "In the model this order is stable against every small turn, so no spiral, canting or other order lies lower.", "In a classical Monte Carlo (UppASD) it orders at 4.0 K, against 5.2 K in mean field. The Curie–Weiss temperature is −4.1 K for these classical spins.", "Magnons, by UppASD's linear spin-wave theory without anisotropy: their band is 2.9 meV wide, and long waves travel at 2.5 km/s in the fastest direction and 1.2 in the slowest."]}, "run_times": {"this_property": ["r²SCAN single point, 8 runs (24 atoms, spin-polarised): from 7 s to 16 s (both of those: 24 k-points) on 16 vCPUs, summing to 88 s.", "r²SCAN single point, 2 runs (24 atoms, 18 k-points, spin-polarised): 16 to 17 s each on 4 vCPUs (AMD EPYC).", "UppASD, classical Heisenberg Monte Carlo temperature scan with the model's ground state and spin waves (2 spins and 14 couplings per cell, supercells of some thousands of spins): 19 s on 16 vCPUs (AMD EPYC).", "Together these used 31 vCPU-minutes."]}}